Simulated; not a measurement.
{"formula": "ZnPdTeO6", "space_group": "P-31c", "property": "phonon spectrum", "method": {"name": "harmonic phonons by finite displacements in r²SCAN", "program": "The DFT code for the forces and phonopy 4.13 for the interpolation, with our own scripts for the force constants and sums", "known_error": "In our tests of r²SCAN on insulators without moments, the highest optical frequency at Γ, without any longitudinal shift, was typically 1.3% from the measured one (91 crystals) and the entropy at 298 K 1.2% (62), with nine in ten within about 6 and 4%, but one soft polar mode was 30% too low."}, "notes": ["The force constants are from frozen waves at 4 distinct wavevectors, on a superlattice that is at least 10 Å across.", "The LO–TO splitting is from Born charges and ε∞ found by perturbation theory with r²SCAN.", "The optical frequencies at Γ are without the shift of the longitudinal modes.", "The sums over the modes are given whether or not the crystal survives to each temperature, and leave out anharmonicity and thermal expansion.", "An instability between the calculated wavevectors could be missed, as could a weak one to a uniform strain.", "The Debye temperature is that of a Debye spectrum with the same mean frequency, and can lie far from the usual one, which rests on the sound waves.", "The dispersion's lines are in the reciprocal axes of the conventional cell, and run from Γ up to the wave that doubles the primitive cell. A point with * is interpolated, which is least sure for the lowest branches, and can make a real mode imaginary. At ζ = 0 the longitudinal modes have their shift for that direction.", "The values leave out spin–orbit coupling.", "The remaining notes are on the crystal's structure and ground state.", "The gap of an oxide of Zn, Cd, In or tetravalent Sn in r²SCAN is often half the real one."], "structure": {"cell": {"a": 5.09, "c": 8.953}, "sites": [["Zn", "2b", 0, 0, 0], ["Pd", "2c", "1/3", "2/3", 0.25], ["Te", "2d", "2/3", "1/3", 0.25], ["O", "12i", 0.0083, 0.3547, 0.6316]], "relaxed_in": "r²SCAN", "starting_structure": "a calculated one from the Alexandria database"}, "values": {"has_imaginary_modes": false, "highest_frequency_cm-1": 695, "optical_frequencies_at_gamma_cm-1": [73, 73, 130, 130, 133, 137, 152, 152, 183, 185, 195, 236, 236, 265, 286, 286, 302, 318, 318, 325, 325, 351, 351, 366, 381, 381, 398, 530, 530, 533, 533, 546, 546, 556, 567, 567, 575, 579, 585, 593, 593, 599, 599, 609, 644, 644, 661, 668, 668, 669, 689], "highest_longitudinal_frequency_at_gamma_cm-1": 694, "frequencies_at_zone_boundary_cm-1": {"A": [47, 47, 47, 47, 89, 89, 143, 143, 143, 143, 189, 189, 196, 196, 258, 258, 258, 258, 280, 280, 320, 320, 320, 320, 370, 370, 370, 370, 385, 385, 530, 530, 530, 530, 559, 559, 559, 559, 563, 563, 585, 585, 593, 593, 593, 593, 658, 658, 658, 658, 663, 663, 684, 684], "M": [93, 97, 107, 112, 121, 123, 130, 137, 143, 144, 150, 166, 208, 224, 233, 235, 247, 262, 270, 275, 290, 300, 306, 319, 329, 354, 357, 368, 392, 406, 525, 535, 538, 545, 548, 551, 561, 564, 570, 578, 601, 601, 604, 611, 618, 624, 624, 627, 656, 658, 659, 672, 681, 688], "L": [99, 99, 110, 110, 123, 123, 132, 132, 145, 145, 152, 152, 215, 215, 229, 229, 256, 256, 282, 282, 290, 290, 310, 310, 346, 346, 361, 361, 400, 400, 531, 531, 534, 534, 554, 554, 570, 570, 574, 574, 593, 593, 601, 601, 619, 619, 640, 640, 656, 656, 662, 662, 684, 684]}, "dispersion_cm-1": {"(ζ, 0, 0)": {"ζ = 0": [0, 0, 0, 73, 73, 130, 130, 133, 137, 152, 169, 183, 185, 195, 236, 236, 265, 286, 286, 302, 318, 325, 325, 333, 351, 355, 366, 381, 381, 398, 530, 533, 533, 546, 546, 556, 566, 567, 575, 579, 585, 592, 593, 593, 599, 609, 637, 644, 644, 661, 668, 669, 689, 694], "ζ = 1/4*": [49, 69, 95, 103, 121, 126, 132, 135, 144, 152, 158, 171, 172, 181, 241, 243, 258, 275, 277, 297, 297, 312, 320, 329, 340, 351, 357, 375, 393, 399, 530, 534, 536, 545, 552, 558, 559, 565, 570, 575, 591, 593, 599, 601, 616, 619, 624, 650, 653, 657, 659, 666, 683, 693], "ζ = 1/2": [93, 97, 107, 112, 121, 123, 130, 137, 143, 144, 150, 166, 208, 224, 233, 235, 247, 262, 270, 275, 290, 300, 306, 319, 329, 354, 357, 368, 392, 406, 525, 535, 538, 545, 548, 551, 561, 564, 570, 578, 601, 601, 604, 611, 618, 624, 624, 627, 656, 658, 659, 672, 681, 688]}, "(ζ, ζ, 0)": {"ζ = 0": [0, 0, 0, 73, 73, 130, 130, 133, 137, 152, 169, 183, 185, 195, 236, 236, 265, 286, 286, 302, 318, 325, 325, 333, 351, 355, 366, 381, 381, 398, 530, 533, 533, 546, 546, 556, 566, 567, 575, 579, 585, 592, 593, 593, 599, 609, 637, 644, 644, 661, 668, 669, 689, 694], "ζ = 1/3*": [116, 116, 120, 123, 123, 127, 131, 131, 140, 150, 158, 158, 203, 203, 221, 221, 234, 250, 291, 291, 295, 310, 313, 313, 348, 348, 351, 351, 390, 404, 531, 532, 532, 537, 548, 548, 564, 568, 568, 571, 598, 598, 613, 613, 619, 622, 622, 630, 658, 658, 666, 666, 683, 686], "ζ = 1/2": [93, 97, 107, 112, 121, 123, 130, 137, 143, 144, 150, 166, 208, 224, 233, 235, 247, 262, 270, 275, 290, 300, 306, 319, 329, 354, 357, 368, 392, 406, 525, 535, 538, 545, 548, 551, 561, 564, 570, 578, 601, 601, 604, 611, 618, 624, 624, 627, 656, 658, 659, 672, 681, 688]}, "(0, 0, ζ)": {"ζ = 0": [0, 0, 0, 73, 73, 130, 130, 137, 152, 152, 183, 185, 195, 198, 236, 236, 266, 286, 286, 302, 318, 318, 325, 325, 351, 351, 366, 381, 381, 398, 530, 530, 533, 533, 546, 546, 556, 567, 567, 575, 579, 585, 593, 593, 599, 599, 644, 644, 661, 668, 668, 669, 674, 689], "ζ = 1/4*": [24, 24, 47, 65, 65, 122, 135, 135, 149, 149, 184, 190, 193, 198, 242, 242, 270, 277, 277, 294, 319, 319, 323, 323, 358, 358, 373, 378, 378, 394, 529, 529, 533, 533, 550, 550, 558, 566, 566, 570, 583, 585, 593, 593, 596, 596, 649, 649, 661, 665, 665, 666, 678, 688], "ζ = 1/2": [47, 47, 47, 47, 89, 89, 143, 143, 143, 143, 189, 189, 196, 196, 258, 258, 258, 258, 280, 280, 320, 320, 320, 320, 370, 370, 370, 370, 385, 385, 530, 530, 530, 530, 559, 559, 559, 559, 563, 563, 585, 585, 593, 593, 593, 593, 658, 658, 658, 658, 663, 663, 684, 684]}}, "density_of_states": {"bin_width_cm-1": 40, "percent_of_modes": [0, 2, 6, 13, 5, 3, 6, 7, 7, 5, 1, 0, 0, 12, 11, 9, 9, 3]}, "mean_frequency_cm-1": 395, "mean_frequency_by_element_cm-1": {"Zn": 141, "Pd": 278, "Te": 249, "O": 481}, "debye_temperature_of_the_mean_frequency_K": 757, "widest_gap_cm-1": 116, "branch_groups": [{"branches": 30, "range_cm-1": [0, 409], "kinetic_energy_percent": {"O": 46, "Zn": 20, "Te": 17, "Pd": 16}}, {"branches": 24, "range_cm-1": [525, 695], "kinetic_energy_percent": {"O": 92}}], "zero_point_energy_meV_per_atom": 73.4, "vibrational_free_energy_meV_per_atom": {"50 K": 73, "100 K": 72, "200 K": 64, "298 K": 50, "600 K": -29, "1000 K": -188}, "vibrational_entropy_J_per_K_mol_atoms": {"50 K": 1.0, "100 K": 4.0, "200 K": 10.9, "298 K": 17.3, "600 K": 31.9, "1000 K": 43.9}, "isochoric_heat_capacity_J_per_K_mol_atoms": {"50 K": 2.4, "100 K": 6.7, "200 K": 13.7, "298 K": 18.1, "600 K": 22.8, "1000 K": 24.1}, "isochoric_specific_heat_at_298_K_J_per_g_K": 0.412, "mean_on_site_force_constant_N_per_m": {"Zn": 84, "Pd": 665, "Te": 676, "O": 244}, "rms_displacement_along_one_axis_at_298_K_Å": {"Zn": 0.085, "Pd": 0.056, "Te": 0.057, "O": 0.075}, "rms_displacement_along_one_axis_at_0_K_Å": {"Zn": 0.044, "Pd": 0.029, "Te": 0.028, "O": 0.052}, "rms_displacement_by_axis_at_298_K_Å": {"Zn": {"c": 0.086, "perpendicular to c": 0.084}, "Pd": {"c": 0.063, "perpendicular to c": 0.052}, "Te": {"c": 0.064, "perpendicular to c": 0.053}, "O": {"c": 0.078, "perpendicular to c": 0.073}}}, "ground_state": {"method": "r²SCAN", "program": "dft", "energy_above_hull_meV_per_atom": 0, "magnetic_order": "none"}, "notes_on_the_results": {"notes": ["The zone's boundary is listed only where a wave doubles the cell. The softest mode there has 34% of its kinetic energy on Te, 29% on Pd, 25% on O and 13% on Zn, and moves the atoms mostly perpendicular to c."]}, "run_times": {"this_property": ["r²SCAN single point (18 atoms, 144 k-points): 16 s on 4 vCPUs (AMD EPYC).", "r²SCAN single point, 47 runs: from 12 s (18 atoms, 144 k-points) to 39 s (36 atoms, 72 k-points) on 16 vCPUs (AMD EPYC), summing to 20 min.", "r²SCAN DFPT permittivity and Born charges with their ground state (18 atoms, 75 k-points, further k-points of its own for the field's response): 20 s on 16 vCPUs (AMD EPYC).", "phonopy, phonon spectrum and thermal properties from given force constants (18 atoms): 5 s on 4 vCPUs (AMD EPYC).", "phonopy, phonon density of states from given force constants (18 atoms): 3 s on 4 vCPUs (AMD EPYC).", "phonopy, phonon dispersion from given force constants (18 atoms): 2 s on 4 vCPUs (AMD EPYC).", "Together these used 5.5 vCPU-hours."]}}